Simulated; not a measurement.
{"formula": "SrRh6SiBi3", "space_group": "P-6m2", "property": "optical response and colour of a metal", "method": {"name": "r²SCAN", "program": "dft", "known_error": "In our tests on 21 metals, its reflectance near 633 nm missed the measured one by 4 percentage points in the median, but by 19 to 28 in copper, TiN and AuAl₂, and in an earlier test by 38 in VN."}, "notes": ["The spectrum is that of independent particles, without local fields or spin–orbit coupling. The free electrons' damping isn't calculated, but taken as 0.1 eV. The transitions between bands are smeared by 0.1 eV, and their lifetimes, which would smooth peaks and dips, are left out.", "A reflectance is a flat surface's at normal incidence, and the colour is that of its mirror reflection in daylight. They and ε are means over polarisations. The film is free-standing and has that mean ε, and the sunlight is AM1.5G. The sphere is far smaller than the wavelength, and a value for a range is a mean over photon energy.", "The lowest plasmon is taken as the first energy at which ε₁ rises through zero with an ε₂ under 2, or under 5 if that zero is sharp. The strongest peak of energy loss can lie far higher. Over 8 eV ε₁ often grazes zero, so the plasmon can be many eV wide, and another zero could have counted. Its energy hasn't been tested against measurement."], "values": {"unscreened_plasma_energy_of_free_electrons_eV": 3.11, "least_unscreened_plasma_energy_over_polarisations_eV": 2.9, "polarisation_of_plasmon_and_onset": "none, as they are those of the mean ε", "lowest_plasmon_eV": 15.4, "interband_onset_eV": null, "reflectance_percent": {"450 nm": 55, "550 nm": 54, "633 nm": 54, "650 nm": 54}, "permittivity_at_633_nm": {"ε1": 2.4, "ε2": 23}, "interband_ε2": {"0.5 eV": 63, "0.75 eV": 36, "1 eV": 31, "1.25 eV": 33, "1.5 eV": 28, "2 eV": 23, "3 eV": 12, "5 eV": 7.2}, "colour_CIELAB": {"L*": 79, "a*": 0, "b*": 0, "C*": 1}, "sunlight_absorbed_by_an_opaque_piece_percent": 43, "daylight_through_a_10_nm_film_percent": 20, "width_of_hyperbolic_range_eV": 0.0, "absorption_of_a_small_sphere_in_water_um2_per_um3": {"400 to 700 nm": 15, "700 to 1350 nm": 4.6}, "mean_interband_ε2_from_800_to_2500_nm": 35}, "structure": {"cell": {"a": 7.675, "c": 3.991}, "sites": [["Sr", "1a", 0, 0, 0], ["Rh", "3j", 0.5168, 0.4832, 0], ["Rh", "3k", 0.215, 0.785, 0.5], ["Si", "1c", "1/3", "2/3", 0], ["Bi", "3k", 0.8094, 0.1906, 0.5]], "relaxed_in": "r²SCAN", "starting_structure": "a calculated one from the Open Quantum Materials Database"}, "ground_state": {"method": "r²SCAN", "program": "dft", "energy_above_hull_meV_per_atom": 34, "magnetic_order": "none"}, "notes_on_the_results": {"notes": ["The free electrons' plasma energy is 3.11 eV (3.2 across c and 2.9 along c). The mean ε₁ first rises through zero at 0.83 eV, but with an ε₂ of 32 that is too damped to count as a plasmon. The lowest zero that is sharp, or has little loss, is the plasmon at 15.40 eV.", "The mean ε₂ of the transitions between bands is already over 1 at 0.3 eV, the lowest energy that is looked at, so no onset is given. A clear window, in which it stays under 1 just above the plasmon, is looked for only where the plasmon lies under 5 eV.", "At 633 nm, depending on the polarisation, it reflects 56% across c and 49% along c, a contrast of 7 points.", "The absorption of a small sphere of it in water has no strong, clear peak between 0.5 and 5 eV, but rises to 55 μm² per μm³ by 5 eV. The sphere's plasmon needs ε₁ near −3.5 and a small ε₂.", "From 2.04 eV to 2.61 eV, ε₁ is negative for one polarisation and positive for another, and that is the widest of several such stretches. But to count as hyperbolic it has to be larger in size than ε₂ in both, and no such range is 0.05 eV wide. Within that stretch it comes nearest at 2.41 eV, where ε is −2.9 + 22i across c and 2.8 + 20i along c."]}, "run_times": {"this_property": ["r²SCAN single point with independent-particle optics (11 atoms, 396 k-points, 178 bands, k·p interpolation between the k-points): 2.6 min on 4 vCPUs (AMD EPYC)."]}}